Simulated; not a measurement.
{"formula": "AmMo(PO4)2", "space_group": "C2/m", "property": "band gap", "method": {"name": "HSE06, without phonons or spin–orbit coupling", "program": "our DFT code", "known_error": "We have no test on such magnets, and in our tests on four magnetic dioxides of actinides HSE06 missed the measured gap by 0.3 eV on average."}, "notes": ["Whether the gap is direct is judged in the zone of the magnetic cell, which is twice as large as the crystal's primitive cell and folds its bands.", "With americium this gap may depend on the code: in our one test, of its diiodide, VASP's was 0.4 eV narrower than our DFT code's.", "Spin–orbit coupling, which is left out, splits a partly filled f shell, and may change this gap markedly.", "An atomic sphere holds only a third to three quarters of a 4d or 5d ion's spin.", "The remaining notes are on the crystal's structure and ground state.", "Nearly all the compounds of Am from which the hull is built are copies of like elements' compounds, so a missing competing phase is likelier than usual.", "A partly filled 5f shell has several states in r²SCAN, and a calculation can end in one that is up to 0.1 eV per atom above the lowest, with another gap and another ranking of the magnetic orders. In our tests against measurement, r²SCAN bound trivalent americium too weakly, by about 0.8 eV for each Am atom, and tetravalent by 0.4. So it can make americium divalent where it really isn't.", "The ground state's moments on americium are the spins alone, without the orbital moments that spin–orbit coupling brings. In trivalent americium, the usual kind, the orbital moment cancels the spin, so americium may really have no moment.", "r²SCAN puts the filled 5f levels of americium too high and the empty ones too low, so the real gap may be much wider than r²SCAN's, as it was by 1.5 to 2 eV in our tests of three dioxides.", "r²SCAN+U can choose the wrong magnetic order, or give one to a crystal that really has none."], "caution": "Some of these results are doubtful; see the notes after them.", "values": {"band_gap_eV": 1.9, "gap_type": "indirect, but nearly direct", "least_direct_gap_eV": 1.92, "band_gap_with_spin_orbit_eV": null, "sizes_of_the_largest_moments_within_atomic_spheres_μB": {"Am": 5.52, "Mo": 1.72}}, "structure": {"cell": {"a": 8.019, "b": 5.272, "c": 7.313, "beta": 92.31}, "sites": [["Am", "2a", 0, 0, 0], ["Mo", "2c", 0, 0, 0.5], ["P", "4i", 0.3698, 0, 0.7331], ["O", "4i", 0.2537, 0, 0.5665], ["O", "4i", 0.2934, 0, 0.9213], ["O", "8j", 0.0184, 0.2576, 0.2736]], "relaxed_in": "r²SCAN+U (U = 2.7 eV on Mo)", "starting_structure": "a guess, made by putting other elements into another crystal's structure, with its cell estimated from like compounds, by learned potentials and a fit to DFT's volumes"}, "ground_state": {"method": "r²SCAN+U", "program": "our DFT code", "energy_above_hull_meV_per_atom": 30, "band_gap_eV": 0.72, "band_gap_with_spin_orbit_eV": 0.63, "magnetic_order": "antiferromagnetic"}, "notes_on_the_results": {"notes": ["HSE06 can hold up moments and open a false gap in a compound of a 4d or 5d metal that is really a metal, as many ruthenates and molybdates are.", "HSE06 with spin–orbit coupling isn't set up here for magnets. The change that the coupling makes in r²SCAN+U would leave a gap of 1.81 eV, but what it does to this partly filled shell there needn't hold in HSE06.", "The remaining notes are on the crystal's structure and ground state.", "One compound that might be among its lowest competing phases, AmMo₅O₈ (structure by analogy, space group P2_1/c, with 56 atoms in its primitive cell), went uncalculated, so the energy above the hull may be too low.", "In its magnetic order, a distortion strains the crystal by up to 1.9% and shifts atoms by up to 0.05 Å, which is averaged out in the structure that is given."]}, "run_times": {"this_property": ["Our DFT code, HSE06 single point with band energies, 2 runs (24 atoms, 30 k-points, bands at 9 k-points, spin-polarised): 14 min each on 16 vCPUs (Intel Xeon).", "Our DFT code, PBEsol+U single point, 2 runs (24 atoms, 12 k-points, spin-polarised): 23 to 54 s each on 4 vCPUs (Intel Xeon).", "Our DFT code, PBEsol+U search for the lowest filling of the orbitals (24 atoms, 12 k-points, spin-polarised, light settings): 2.4 min on 4 vCPUs (Intel Xeon).", "Together these used 7.9 vCPU-hours."]}}